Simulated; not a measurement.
{"formula": "Ag3OsBr2F6", "space_group": "C2/m", "property": "refractive index and optical absorption", "method": {"name": "r²SCAN by independent particles, moved to HSE06's gap, without excitons, local fields, phonons or spin–orbit coupling", "program": "dft", "known_error": "We have no test on magnets, and in our tests on 54 other crystals with direct gaps over 1.2 eV, it missed the refractive index measured below the gap by 3% on average."}, "notes": ["In a magnet one shift for all transitions is crude, and those within an ion's own shell, which colour many such crystals, are missing. If p, d or f levels of Os form a band edge, spin–orbit coupling mixes them, which can brighten a weak or forbidden transition, though not one that parity forbids, and can shrink the spread between polarisations.", "Spin–orbit coupling, which is left out, may change the gap and this spectrum.", "The onsets share the error of HSE06's gap. In our one test on a magnet of a 4d or 5d metal HSE06's gap was about 2 eV wider than the measured one, and in 44 magnetic insulators of 3d metals it missed by 0.7 eV on average.", "The remaining notes are on the crystal's structure and ground state.", "With spin–orbit coupling a gap in r²SCAN is usually too narrow, so it needn't be nearer the real one than the gap without.", "The magnetic orders were compared without spin–orbit coupling, which is strong on Os, and can change which is lowest.", "r²SCAN can choose the wrong magnetic order, or give one to a crystal that really has none."], "caution": "The crystal's structure or ground state is in some doubt; see the notes after the results.", "values": {"refractive_index_at_long_wavelengths": 1.93, "electronic_permittivity": 3.74, "refractive_index_at_589_nm": 2.29, "refractive_index_at_589_nm_by_polarisation": {"at 6° from c": 2.05, "along b": 2.28, "nearly perpendicular to the bc plane": 2.53}, "birefringence_at_long_wavelengths": 0.124, "birefringence_at_589_nm": 0.484, "abbe_number": null, "onset_of_direct_absorption_at_1_per_μm_eV": 2.06, "onset_above_band_gap_eV": 0.09, "onset_of_direct_absorption_at_10_per_μm_eV": 2.36, "direct_absorption_at_589_nm_per_μm": 2.7, "efficiency_of_an_ideal_solar_cell_0.5_μm_thick_by_direct_absorption_percent": 19.5}, "structure": {"cell": {"a": 13.687, "b": 7.046, "c": 4.649, "beta": 91.29}, "sites": [["Ag", "2a", 0, 0, 0], ["Ag", "4f", 0.25, 0.25, 0.5], ["Os", "2d", 0, 0.5, 0.5], ["Br", "4i", 0.1867, 0, 0.1353], ["F", "4i", 0.3876, 0, 0.7289], ["F", "8j", 0.0603, 0.3069, 0.725]], "relaxed_in": "r²SCAN", "starting_structure": "a calculated one from the Alexandria database"}, "ground_state": {"method": "r²SCAN", "program": "dft", "energy_above_hull_meV_per_atom": 0, "magnetic_order": "antiferromagnetic"}, "notes_on_the_results": {"notes": ["Every transition is moved up by 0.88 eV, which makes the least direct gap 2.00 eV, as in HSE06. The band gap in HSE06 is 1.97 eV, and without phonons nothing is absorbed between the two.", "The transition across r²SCAN's least direct gap is weak: its Kane energy 2|p|²/m is 0.02 eV, as a mean over polarisations. That is summed over the 2 transitions within about 0.03 eV of the lowest. No transition at that point up to 3.0 eV higher has a mean Kane energy of 1 eV.", "Some polarisation reaches 1 per μm at 2.05 eV, and at 2.16 eV all of them do, a spread of 0.11 eV. The first polarisation lies along a and the last along c, 86° apart.", "Up to 9 eV, the mean ε₂, smoothed by 0.1 eV, has 5 peaks, of which the lowest in energy and the most prominent are 2.0 at 2.5 eV, 4.0 at 6.2 eV, 4.2 at 6.7 eV and 3.5 at 7.6 eV.", "Light of 589 nm lies above the direct gap, so the index there is the real part of a complex one, which we haven't tested and which can change fast with the wavelength. The mean index doesn't rise from 656 nm to 486, where it is 2.10 and 1.80, so it has no Abbe number.", "Sunlight (AM1.5G) offers 15.3 mA/cm² above the band gap of 1.97 eV, of which a film 500 nm thick on a mirror, with no reflection at its front, absorbs 12.7. With only the radiative loss of a perfect absorber with that gap, a film's efficiency would be 19.5%.", "The remaining notes are on the crystal's structure and ground state.", "Without a U, the gap in r²SCAN of a compound with moments on an open d shell can be several times too narrow."]}, "run_times": {"this_property": ["HSE06 single point with band energies (24 atoms, 3×3×3 k-mesh, bands at 6 k-points, spin-polarised): 55 s on 16 vCPUs (AMD EPYC).", "r²SCAN single point with independent-particle optics (24 atoms, 96 k-points, 48-point k-mesh for the optics, 227 bands, k·p interpolation between the k-points, spin-polarised): 78 s on 16 vCPUs (AMD EPYC).", "r²SCAN single point with independent-particle optics (24 atoms, 96 k-points, 1 k-point for the optics, 43 empty bands, spin-polarised): 23 s on 16 vCPUs (AMD EPYC).", "Together these used 42 vCPU-minutes."]}}